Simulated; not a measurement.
{"film": "amorphous In–Ga–Zn oxide (In:Ga:Zn = 10:1:1)", "defect": "one added H", "method": "Plane-wave PAW DFT in VASP 6.6.1, with the potentials In_d, Ga_d_GW, Zn, O and H, at 450 eV, in a periodic amorphous cell of about 72 metal atoms, made self-consistent at the one k-point (¼, ¼, ¼). Each run begins with a rough one in PBEsol, which in a charged cell gives a BRMIX warning, as it starts from neutral atoms. Every run is a single point at a structure that r²SCAN relaxed in our DFT code, in a cell that a learned potential had quenched. A defect's structure is a minimum from a search about one site. It needn't be the lowest there, nor its charge the stable one. The cell has one defect for about 100 O, and a uniform background cancels any charge. Its O are matched to the perfect film's by the least movement, which also names any vacant site, and a distance from the defect is from the nearest of that site and its H. r²SCAN and LAK are meta-GGAs, and HSE06 is a screened hybrid. A shift is a core electron's binding energy, as XPS sees it, less its element's mean in the perfect cell. An initial-state shift has no hole, and is that of the depth of r²SCAN's 1s level, for the metals too. A shift with the hole comes from the cost in total energy of taking an electron from one atom's O 1s, In 3d, Ga 2p or Zn 2p shell and out of the cell, while the valence electrons relax, without spin, and the atoms and the other core electrons are held. That cost less the 1s level's depth is set against its mean over eight O, or two atoms of that metal, drawn at random from the perfect cell, and the difference is added to the initial-state shift. A defect's cell is aligned with the perfect one on the levels of the half of the atoms that lie furthest from the defect. The atoms described are any hydroxyl's O, the nearest metal to any H on metal and, where electrons are trapped, the nearby metal or pair of metals whose spheres gain most s electrons in r²SCAN. Beside an H, those must also match the metals that hold the electrons in our DFT code. If that leaves no O or no metal, the most changed one is added, which is that within 4 Å whose 1s level the defect moves most, up or down. In, Ga and Zn count as bonded to O within 2.65, 2.35 and 2.5 Å, and to H within 2.45, 2.2 and 2.25, and H to O within 1.3.", "film's_making": "The film is modelled by 7 cubic, periodic and stoichiometric cells of 177 atoms, with no surface and no hydrogen of their own. A learned potential cooled each from a melt, at 30 K/ps from 1,900 to 700 K, at no pressure. Most compositions were cooled more slowly, but those like this one then tend to crystallise. 1 more of this film's cells was dropped for beginning to crystallise. r²SCAN relaxed the cells to zero pressure, though a cube keeps a shear stress of about 1 GPa, and aged them: it put a vacancy (neutral, and +2) or a proton at each O, or a hydride beside each metal atom, relaxed, undid that and relaxed again, and kept any form that was over 0.04 eV lower with no O–O or metal–metal bond. A wider search can still find lower ones. A sputtered or ALD film isn't made so, and its structure may differ.", "known_errors": "An initial-state shift can have the wrong sign beside a defect: in our first 450 or so defects, r²SCAN's hole added 0.4 to 1.0 eV at a hydroxyl, and took 0.3 to 1.0 eV from a metal with trapped electrons, 0.2 ± 0.1 from a hydride's metal and 0.1 ± 0.2 from an O beside a vacancy. Beside a charged defect that was alone, with no free carriers, the shifts would be roughly 0.2 eV higher for each positive charge and lower for each negative one, which can be 100% of them, and that isn't added. The few drawn atoms leave the zero of the shifts with a hole unsure by about 0.04 eV, or 8% of a shift of 0.5 eV. In five defects' cells, a cutoff of 600 eV or four k-points moved r²SCAN's shifts by at most 0.01 eV, or 2% of their mean size. Between gases, such shifts were within about 5% of those of PySCF with all electrons, though each metal had only two or three gases. No larger cell was tried, and no second code has repeated a film.", "lab_check": "Against hydroxyls' measured O 1s shifts in eight crystalline hydroxides and oxyhydroxides, r²SCAN's were 14% (0.16 eV) off on average, mostly too small, which passes our bar of 25%. LAK's and HSE06's were 12% off. In amorphous InGaZnO₄, ZnGa₂O₄ and ZnAl₂O₄, seven separations of O 1s from a metal's line, less the same in that metal's own oxide, were 92% (0.23 eV) off in r²SCAN, which misses that bar, though the sources themselves scatter by 0.1 to 0.3 eV. The shifts of metal–metal bonds in GaSe and InSe had the right sign and were 33% too small, but are too few for a test. No shift at a vacancy or a hydride was checked.", "series": "XPS shifts: added H atoms in amorphous In–Ga–Zn oxide (In:Ga:Zn = 10:1:1)", "cell": {"name": "cell 1, site 137", "atoms_with_no_defect": "In60 Ga6 Zn6 O105", "side_Å": 13.34, "film's_density_g/cm³": 6.57}, "charge": "+1", "hydrogen_is": "a hydroxyl", "atoms_within_4_Å_of_the_defect_or_described_below,_by_their_numbers_in_this_cell,_xyz_in_Å": "H 177: 0.00 0.00 0.00; O 106: -0.62 0.74 0.07; O 78: 0.23 -1.87 0.35; O 122: 2.17 0.64 0.23; In 55: -2.52 0.01 -0.36; In 29: 2.12 -1.53 -0.44; O 105: 0.67 0.07 2.58; Ga 61: 0.25 -1.69 2.15; In 5: -0.44 2.43 -1.21; In 36: 1.31 1.92 1.72; O 170: -1.79 -1.37 -1.85; O 161: 1.35 -1.60 -2.45; O 176: 0.16 1.39 -2.97; In 4: -0.36 -0.66 -3.30; In 21: -1.38 -3.07 -0.42; O 151: 0.00 3.34 0.76; O 172: -2.82 -1.84 0.68; O 81: -2.60 1.65 -1.75; O 87: -2.45 1.39 2.27; O 163: -1.21 -1.75 3.28; In 10: -1.13 0.53 3.71; O 108: 1.62 3.23 -1.55; Ga 63: 3.80 0.85 -0.57", "about_this_form": ["The film doesn't go back once this defect is undone, so its changes include a lasting rearrangement."], "atoms": [{"line": "O 1s of atom 106", "is": "a hydroxyl's O", "neighbours_(and_how_many_O_each_metal_has)": "In at 2.08 Å (5 O), In at 2.13 Å (6 O); H at 0.970 Å", "from_the_defect_Å": 0.97, "in_the_perfect_film": "In at 2.06 Å (5 O), In at 2.08 Å (6 O), In at 2.13 Å (5 O)", "moved_from_there_Å": 0.45, "initial-state_shift_in_r²SCAN_eV": 0.61, "of_which_the_change_from_the_perfect_film_eV": 1.02, "shift_with_the_hole_eV": {"r²SCAN": 1.44, "LAK": 1.57, "HSE06": 1.43}}, {"line": "In 3d of atom 29", "is": "the most changed metal within 4 Å", "neighbours": "O at 2.06, 2.07, 2.13, 2.16 and 2.26 Å; nearest metal Ga at 2.92 Å", "from_the_defect_Å": 2.65, "in_the_perfect_film": "O at 2.06, 2.11, 2.13, 2.13 and 2.13 Å; nearest metal Ga at 2.95 Å", "moved_from_there_Å": 1.22, "initial-state_shift_in_r²SCAN_eV": 0.21, "of_which_the_change_from_the_perfect_film_eV": 0.48, "shift_with_the_hole_eV": {"r²SCAN": 0.28, "LAK": 0.27, "HSE06": 0.28}}], "other_atoms_within_4_Å": {"columns": "the atom (and its neighbours), its distance from the defect in Å, its initial-state shift in r²SCAN, and the change in that from the perfect film, in eV", "rows": ["O 78 (In2Ga) 1.91 0.54 0.39", "O 122 (In2Ga) 2.28 -0.10 0.39", "In 55 (5 O) 2.54 0.01 0.17", "O 105 (In3Ga) 2.67 -0.15 0.16", "Ga 61 (4 O) 2.74 -0.05 0.12", "In 5 (6 O) 2.75 -0.10 0.29", "In 36 (6 O) 2.89 0.04 0.34", "O 170 (In4) 2.91 0.51 0.29", "O 161 (In3) 3.22 0.28 0.55", "O 176 (In4) 3.28 0.16 0.10", "In 4 (5 O) 3.39 0.46 0.34", "In 21 (6 O) 3.39 -0.09 0.18", "O 151 (In4) 3.42 -0.14 0.07", "O 172 (In3Zn) 3.43 0.41 0.10", "O 81 (In3Zn) 3.54 -0.17 0.17", "O 87 (In3) 3.62 -0.50 -0.26", "O 163 (In2GaZn) 3.91 0.33 0.08", "In 10 (6 O) 3.91 0.03 0.05", "O 108 (In4) 3.93 -0.16 0.10", "Ga 63 (4 O) 3.94 -0.11 0.10"]}, "initial-state_shifts_in_r²SCAN_of_the_cell's_104_O_other_than_a_hydroxyl's": {"mean_change_from_the_perfect_film_of_the_12_within_4_Å_eV": 0.18, "greatest_eV": {"here": 0.85, "at_the_same_sites_in_the_perfect_film": 0.81}, "number_over_+0.8_eV": {"here": 1, "at_the_same_sites_in_the_perfect_film": 1}}, "rough_addition_to_the_shifts_beside_the_defect_if_it_were_alone,_with_no_background_or_free_carriers,_as_a_point_charge_in_the_film's_calculated_static_permittivity_eV": 0.17, "mean_seconds_for_one_hole_on_16_vCPUs,_with_the_last_two_starting_from_r²SCAN's_orbitals": {"the start in PBEsol": 236, "r²SCAN": 322, "LAK": 402, "HSE06": 2126}, "run_times": ["r²SCAN ground state, with core levels and field gradients, in VASP, 2 runs (177 to 178 atoms): 693 to 859 s each on 16 vCPUs (AMD EPYC, Intel Xeon).", "single points with a core hole in r²SCAN, then LAK, then HSE06, in VASP, 2 runs (178 atoms): 2,867 to 3,310 s each on 16 vCPUs (AMD EPYC).", "LAK ground state, with core levels and field gradients, in VASP (178 atoms): 1,092 s on 16 vCPUs (AMD EPYC).", "HSE06 ground state, with core levels and field gradients, in VASP (178 atoms): 2,637 s on 16 vCPUs (AMD EPYC)."]}